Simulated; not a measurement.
{"formula": "AgMgPdF6", "space_group": "C2/c", "property": "electric field gradients and quadrupole couplings", "method": {"name": "r²SCAN", "program": "dft", "known_error": "In our tests on 74 crystals, none a known magnet or with a U, 83 quadrupole couplings lay typically 10% from the measured ones, but small ones can be far off, and in four salts with nearly degenerate d orbitals Fe's Mössbauer splittings were mostly 1.6 to 3 times too large."}, "notes": ["The gradients are for atoms at rest. Vzz is the tensor's principal value of largest size. A coupling is the size of eQVzz/h, for the isotope's tabulated quadrupole moment Q (Stone, IAEA, INDC(NDS)-0833, 2021). A site's number counts its element's sites in the structure's order.", "The gradients are those of the magnetic state, whose order, uneven filling of the orbitals or slight distortion can give a site a gradient or an asymmetry that the structure's symmetry forbids. Where it makes a site's atoms differ, the largest is given. An NQR line leaves out the hyperfine field of that order, which would split it.", "The remaining notes are on the crystal's structure and ground state.", "r²SCAN can choose the wrong magnetic order, or give one to a crystal that really has none."], "caution": "Some of these results are doubtful; see the notes after them.", "structure": {"cell": {"a": 5.424, "b": 9.112, "c": 10.096, "beta": 90.45}, "sites": [["Ag", "4a", 0, 0, 0], ["Mg", "4e", 0, 0.3252, 0.25], ["Pd", "4e", 0, 0.6611, 0.25], ["F", "8f", 0.1401, 0.4962, 0.1466], ["F", "8f", 0.1574, 0.1801, 0.1366], ["F", "8f", 0.1765, 0.1842, 0.6479]], "relaxed_in": "r²SCAN", "starting_structure": "a calculated one from the Alexandria database"}, "values": {"sites": {"Ag": {"Vzz_1e21_V_per_m2": -4.91, "asymmetry": 0.59}, "Mg": {"Vzz_1e21_V_per_m2": 0.84, "asymmetry": 0.03, "Vzz_axis": "at 78° to its shortest bond (to F)", "isotope": "25Mg", "quadrupole_coupling_size_MHz": 4.03, "highest_NQR_line_MHz": 1.21}, "Pd": {"Vzz_1e21_V_per_m2": null}, "F1": {"Vzz_1e21_V_per_m2": 15.1, "asymmetry": 0.44}, "F2": {"Vzz_1e21_V_per_m2": -7.78, "asymmetry": 0.97}, "F3": {"Vzz_1e21_V_per_m2": 15.1, "asymmetry": 0.45}}}, "ground_state": {"method": "r²SCAN", "program": "dft", "energy_above_hull_meV_per_atom": 66, "magnetic_order": "ferromagnetic", "kind_of_order_is_decided_in_this_method": null}, "notes_on_the_results": {"notes": ["In 10²¹ V/m², Vzz comes out as −15.3 (asymmetry 0.03) at Pd. That isn't given as a value, since it's what is left of large parts that cancel, on which our codes have disagreed.", "Where the asymmetry is near 1, Vzz's sign and axis say little.", "The remaining notes are on the crystal's structure and ground state.", "The crystal's relaxation began in space group P-31c with 18 atoms in the primitive cell, and didn't keep that symmetry.", "Without a U, the gap in r²SCAN of a compound with moments on an open d shell can be several times too narrow.", "An antiferromagnet with a longer period may be lower."]}, "run_times": {"this_property": ["r²SCAN single point with electric field gradients (18 atoms, 180 k-points, spin-polarised): 1.9 min on 4 vCPUs (Intel Xeon)."]}}